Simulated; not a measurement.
{"material": "Fm-3m ThP(100) on Pm-3m LaPd₃(100)", "family": "joints between two conductors", "design": {"substrate": "LaPd3", "film": "ThP", "fit": 1}, "method": "One abrupt interface between two stoichiometric slabs in vacuum, at 0 K, with the film strained to the substrate. Indices are on the axes of each space group's standard setting. Each crystal was relaxed beforehand in r²SCAN+rVV10 in VASP. The learned potential PET-MAD ranked its faces and endings, and with D3 chose the arrangement, and but for magnetic metals and some other magnets set the film's thinning and inner displacements and each slab's far face, which DFT holds as they are. r²SCAN+rVV10 in our DFT code (PAW, 480 eV, dipole correction) relaxed up to 6 Å on each side of the interface, and the same atoms of each slab alone, for up to three pairs of endings. The values are those of the pair with the highest work of separation less the cost of its two cuts, which is the potential's less what the bare slabs gain in DFT.", "check_against_measurements": {"summary": "The works were compared with published values for 30 pairs. The 6 pairs of solid elements, whose values rest on estimated surface energies, were 0.27 J/m² off (root mean square), but the 24 of a metal on a carbide, nitride or boride, mostly measured as liquid drops and then raised by 28% (the median by which the solid metals' calculated surface energies exceed their liquids' measured surface tensions), were 1.3 J/m² too high on average, and their differences hardly beat predicting none (1.15 against 1.26 J/m²). The work functions of 41 faces, nearly all of elements, were 0.31 eV off, and 0.11 eV too low on average. Works between other compounds, and the distance, are unchecked. About a fifth of the library was added after this comparison: most of its magnets, ordered alloys and semimetals, every crystal of over 24 atoms, and those with Pr, Nd or a noble gas.", "properties": {"work of separation": {"bar": "missed, with an error in a change of 1.18 J/m², against a bar of 0.45 and 1.44 for predicting no change", "least_change_taken_as_resolved": "1.45 J/m²"}, "contact potential": {"bar": "missed, with an error in a change of 0.41 eV, against a bar of 0.30 and 0.82 for predicting no change", "least_change_taken_as_resolved": "0.45 eV"}}}, "warnings": ["Nothing tests how far the two crystals would react in time, or whether this interface could be grown. Other faces, endings or oxygen contents can give very different values."], "substrate": {"formula": "LaPd3", "space_group": "Pm-3m", "lattice_lengths_A": [4.184, 4.184, 4.184], "face": "(100)", "cells_in_the_ending": 1, "outer_planes_before_relaxing": "Pd₂, LaPd at 2.1 Å", "on_the_relaxed_bare_face": "each element's outermost atom lies at a depth of 0.0 Å for Pd and 1.9 Å for La", "bare_work_function_eV": 4.87}, "film": {"formula": "ThP", "space_group": "Fm-3m", "lattice_lengths_A": [5.854, 5.854, 5.854], "face": "(100)", "cells_in_the_ending": 1, "outer_planes_before_relaxing": "ThP, ThP at 2.9 Å", "on_the_relaxed_bare_face": "each element's outermost atom lies at a depth of 0.0 Å for P and 0.2 Å for Th", "note": "The lattice lengths are the unstrained crystal's, and the bare levels the strained film's.", "bare_work_function_eV": 2.91}, "fit": "1 cell of ThP(100) on 1 of LaPd₃(100), with [01-1] along [010], in 17.5 Å² and 20 atoms; the film is strained by +1.1% and +1.1% in the plane and −0.1% along its normal", "values": {"work_of_separation_J_per_m2": 2.92, "shortest_distance_across_A": 2.84, "contact_potential_eV": -1.96}, "standard_errors": {}, "definitions": {"work_of_separation_J_per_m2": "The energy to part the interface into two relaxed slabs, with the film still strained.", "shortest_distance_across_A": "The shortest distance between an atom of the substrate and one of the film.", "contact_potential_eV": "The film's work function less the substrate's, on the bare faces that join."}, "search": ["the learned potential PET-MAD, with D3's dispersion, relaxed 32 placings of 2 pairs of endings, and has a work of separation of 3.27 J/m² for this one", "LaPd₃ ends, before relaxing and in one cell of its face, in Pd₂, LaPd at 2.1 Å", "ThP ends, before relaxing and in one cell of its face, in ThP, ThP at 2.9 Å"], "other_endings": ["in the same DFT with LaPd₃ ending in LaPd, Pd₂ at 2.1 Å, which ranks 0.97 J/m² behind: contact potential −0.13 eV and work of separation 1.93 J/m², with a bare work function of 3.04 eV for LaPd₃ and P–La nearest across (its joined cell's furthest atom, of Pd, moved 0.20 Å)"], "bonding": "shortest distance across 2.84 Å (P–Pd, the film's atom first); contacts within 1.17 times their covalent radii and 0.7 Å of both atoms' shortest: P–Pd 11.4 per nm² at 2.84–2.86 Å, Th–Pd 22.9 per nm² at 2.98–3.03 Å", "structure": {"cell_A": [[4.184, 0.0, 0.0], [0.0, 4.184, 0.0], [0.0, 0.0, 34.56]], "symbols": "La Pd Pd Pd La Pd Pd Pd La Pd Pd Pd Th P Th P Th P Th P", "substrate_atoms": 12, "positions_from_the_learned_potential_A": [[0.0, 0.0, 6.56], [2.09, 2.09, 6.94], [0.0, 2.09, 8.76], [2.09, 4.18, 8.76], [4.18, 4.18, 10.89], [2.09, 2.09, 10.87], [4.18, 2.09, 12.97], [2.09, 4.18, 12.97], [4.18, 4.18, 15.04], [2.08, 2.09, 15.05], [0.01, 2.1, 17.22], [2.1, 4.18, 17.22], [4.15, 4.16, 27.79], [2.06, 2.07, 28.0], [2.05, 2.08, 25.02], [4.14, 4.17, 25.03], [4.15, 4.17, 22.1], [2.05, 2.08, 22.16], [2.07, 2.07, 19.34], [4.15, 4.16, 19.05]], "relaxed_positions_A": [[0.0, 0.0, 6.56], [2.09, 2.09, 6.94], [0.0, 2.09, 8.76], [2.09, 4.18, 8.76], [4.18, 4.18, 10.89], [2.09, 2.09, 10.87], [4.18, 2.09, 12.95], [2.09, 4.18, 12.95], [4.18, 4.18, 15.03], [2.09, 2.09, 15.03], [-0.0, 2.1, 17.18], [2.1, 4.18, 17.18], [4.15, 4.16, 27.84], [2.06, 2.07, 28.05], [2.06, 2.07, 25.06], [4.15, 4.16, 25.07], [4.15, 4.16, 22.19], [2.06, 2.07, 22.17], [2.06, 2.07, 19.33], [4.15, 4.16, 19.15]], "largest_force_eV_per_A": 0.032}, "run_times": ["structure search with the learned potential PET-MAD and D3 (20 atoms): 62 s on 16 vCPUs (AMD EPYC).", "r²SCAN+rVV10 relaxation of a slab in our DFT code, 5 runs (8 to 20 atoms): 15 to 54 s each on 16 vCPUs (AMD EPYC).", "r²SCAN+rVV10 single point of a slab in our DFT code, 5 runs (8 to 20 atoms): 9 to 43 s each on 16 vCPUs (AMD EPYC, Intel Xeon)."]}